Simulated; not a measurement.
{"formula": "Bi2Te2Se", "space_group": "P2_1/m", "property": "Seebeck coefficient against doping and temperature", "of": {"carriers": "holes"}, "method": {"name": "Boltzmann equation at a constant relaxation time, on r²SCAN's bands with spin–orbit coupling and without rVV10", "program": "The DFT code and BoltzTraP2 26.3.1", "known_error": "In our tests on six undoped semimetals at 300 K, it had the wrong sign in four, and missed the measured coefficients by 9 to 177 μV/K. In later tests with the DFT code on ScAs and WSi₂, whose bands overlap by over 1 eV, it had the right signs, and missed their small coefficients by up to 7 μV/K. In our tests on 18 doped crystals with gaps under 1 eV in r²SCAN, it missed 76 measured coefficients by 24 μV/K in the median, and nine in ten by under 100. Our checks add no k-points between the lines that a note describes, so a value can occasionally be off by several times what they show, above all where many bands cross near an edge, as in a supercell."}, "notes": ["The undoped values hang on the gap, and the coefficient above all on the assumption that electrons and holes have the same relaxation time.", "Each mass is that of one parabolic band with as many holes and the same conductivity or Seebeck coefficient. Those are of the holes alone, and count the undoped crystal's own among them.", "The values without an axis are for grains of all orientations side by side. In so low a symmetry the axes are the conductivity's principal ones, which are found anew at each doping and temperature.", "While one sign of carrier conducts, the coefficient depends on how the relaxation time changes with energy, and not on its length. The second set of values has scattering in proportion to the density of states, which in doped crystals missed measurements by more, nearly always falling short, and sometimes had the wrong sign.", "Doping only moves the Fermi level in the static crystal's bands, which is crude at 10²¹ per cm³. Phonon drag and polarons are left out, and whether the crystal can be so doped or so heated isn't calculated.", "The remaining notes are on the crystal's structure and ground state.", "The ground state's two gaps alone don't show whether spin–orbit coupling has inverted the bands.", "Without spin–orbit coupling, the gap in r²SCAN+rVV10 of a compound of Pb, Bi or Po can be far wider than the real one, as it is in PbTe and Bi₂Te₃.", "With spin–orbit coupling a gap in r²SCAN+rVV10 is usually too narrow, unless the bands are inverted, so it needn't be nearer the real one than the gap without."], "caution": "Some of these results are doubtful; see the notes after them.", "values": {"net_doping_per_cm3": [1e+18, 1e+19, 1e+20, 1e+21], "seebeck_coefficient_microvolt_per_K": {"300 K": [-90, 169, 216, 49], "600 K": [-134, -113, 98, 94], "900 K": [-129, -124, -61, 115]}, "seebeck_coefficient_with_scattering_by_density_of_states_microvolt_per_K": {"300 K": [-202, -208, 111, 60], "600 K": [-123, -127, -119, 63], "900 K": [-115, -115, -118, 20]}, "seebeck_coefficient_by_axis_microvolt_per_K": {"best conducting": {"300 K": [-147, 96, 199, 51], "600 K": [-207, -195, 3, 91], "900 K": [-195, -193, -158, 90]}, "second": {"300 K": [-64, 205, 211, 55], "600 K": [1, 26, 191, 102], "900 K": [33, 40, 107, 135]}, "third": {"300 K": [78, 284, 248, 38], "600 K": [28, 54, 191, 86], "900 K": [49, 56, 116, 126]}}, "conductivity_over_relaxation_time_1e18_per_ohm_m_s": {"300 K": [0.57, 0.56, 3.3, 23], "600 K": [4.2, 4.0, 4.0, 21], "900 K": [11, 10, 9.0, 19]}, "conductivity_over_relaxation_time_by_axis_1e18_per_ohm_m_s": {"best conducting": {"300 K": [1.0, 0.85, 4.3, 26], "600 K": [8.4, 7.7, 5.9, 24], "900 K": [23, 22, 17, 23]}, "second": {"300 K": [0.43, 0.43, 2.8, 25], "600 K": [2.5, 2.5, 3.4, 23], "900 K": [5.3, 5.3, 5.8, 21]}, "third": {"300 K": [0.27, 0.4, 2.8, 18], "600 K": [1.7, 1.7, 2.7, 15], "900 K": [3.6, 3.6, 4.0, 14]}}, "undoped_seebeck_coefficient_microvolt_per_K": {"300 K": -117, "600 K": -136, "900 K": -130}, "undoped_seebeck_coefficient_with_scattering_by_density_of_states_microvolt_per_K": {"300 K": -195, "600 K": -122, "900 K": -115}, "undoped_seebeck_coefficient_by_axis_microvolt_per_K": {"best conducting": {"300 K": -166, "600 K": -208, "900 K": -195}, "second": {"300 K": -92, "600 K": -1, "900 K": 32}, "third": {"300 K": 37, "600 K": 25, "900 K": 49}}, "undoped_conductivity_over_relaxation_time_1e18_per_ohm_m_s": {"300 K": 0.6, "600 K": 4.2, "900 K": 11}, "undoped_conductivity_over_relaxation_time_by_axis_1e18_per_ohm_m_s": {"best conducting": {"300 K": 1.1, "600 K": 8.5, "900 K": 23}, "second": {"300 K": 0.46, "600 K": 2.5, "900 K": 5.3}, "third": {"300 K": 0.27, "600 K": 1.7, "900 K": 3.6}}, "undoped_carriers_of_each_sign_per_cm3": {"300 K": 3.6e+18, "600 K": 3.4e+19, "900 K": 1e+20}, "fermi_level_below_the_valence_band_top_eV": {"300 K": [-0.08, -0.06, 0.01, 0.12], "600 K": [-0.11, -0.11, -0.05, 0.11], "900 K": [-0.13, -0.13, -0.09, 0.09]}, "conductivity_mass_in_electron_masses": {"300 K": [0.8, 0.81, 0.86, 1.2], "600 K": [1.1, 1.1, 1.1, 1.4], "900 K": [1.3, 1.3, 1.3, 1.5]}, "seebeck_mass_in_electron_masses": {"300 K": [2.4, 2.4, 2.5, 1.7], "600 K": [2.1, 2.1, 2.1, 1.7], "900 K": [1.9, 1.9, 1.9, 1.8]}, "highest_power_factor_over_relaxation_time_1e10_W_per_m_K2_s": {"300 K": 17, "600 K": 23, "900 K": 25}, "doping_at_that_power_factor_per_cm3": {"300 K": 2e+20, "600 K": 5e+20, "900 K": 1e+21}, "seebeck_coefficient_at_that_power_factor_microvolt_per_K": {"300 K": 164, "600 K": 140, "900 K": 115}, "gap_of_these_bands_eV": 0.1}, "structure": {"cell": {"a": 6.26, "b": 4.349, "c": 12.386, "beta": 101.61}, "sites": [["Bi", "2e", 0.1125, 0.25, 0.1495], ["Bi", "2e", 0.2796, 0.25, 0.5878], ["Te", "2e", 0.6333, 0.25, 0.2397], ["Te", "2e", 0.8106, 0.25, 0.6152], ["Se", "2e", 0.7451, 0.25, 0.9628]], "relaxed_in": "r²SCAN+rVV10", "starting_structure": "a calculated one from the Alexandria database"}, "ground_state": {"method": "r²SCAN+rVV10", "program": "dft", "energy_above_hull_meV_per_atom": 95, "magnetic_order": "none"}, "notes_on_the_results": {"notes": ["The undoped crystal's own electrons and holes change the coefficient by 10 μV/K or more up to 10¹⁹ per cm³ at 300 K, up to 10²⁰ at 600 K and up to 10²¹ at 900 K, and the second set's often at heavier doping and lower temperature too. Those values, of which some even have their sign reversed, hang on the gap, and on giving electrons and holes the same relaxation time. r²SCAN usually makes a gap too narrow. HSE06 gives these bands a gap of 0.17 eV.", "The bands have a gap of 0.10 eV, against a gap of 0.44 eV without spin–orbit coupling. A narrow gap or an overlap can change much with the method, and these results with it.", "The sums count the calculated bands' states within 1.2 eV of the band edges, with BoltzTraP2's limit on the Fermi function's argument (fd._FD_XMAX) set to 60. For the second set, our script finds the mean squared velocity at each energy in bins of 0.005 meV, on up to eight randomly shifted k-meshes.", "BoltzTraP2 interpolated the bands from 4,334 k-points that symmetry leaves distinct, and misses further points near the edges by about 1 meV. The crystal's lattice planes lie up to 12.1 Å apart, so each k-point near a band edge was put on a line of 16 across the zone, at right angles to those planes. As a check, the sums were repeated with lines of half as many, and with a Fourier series that is smoother from one line to the next, and on a coarser mesh of the interpolated bands, each time with other random shifts. That changes the given tables of Seebeck coefficients and conductivities by 2% or less, with a coefficient's size taken as at least 86 μV/K and at most 500.", "The highest power factor is sought among the dopings of 10¹⁷ to 10²¹ per cm³ that give the coefficient the carriers' own sign, and leave the Fermi level within 0.5 eV of the gap. At 900 K it is still rising at one of those limits.", "The remaining notes are on the crystal's structure and ground state.", "Started from a learned potential's guess instead, DFT relaxes the crystal into another form, with space group P2_1/m and 34.88 Å³ per atom, which is 52 meV per atom lower.", "The crystal lies 95 meV per atom above another structure of this formula, one from the Materials Project in space group R-3m."]}, "run_times": {"this_property": ["r²SCAN single point, 2 runs (10 atoms): 8 s (36 k-points) and 16 s (120 k-points) on 4 vCPUs (AMD EPYC).", "r²SCAN single point with band energies, 3 runs (10 atoms, 72 k-points): from 10 s (bands at 88 k-points) to 17 s (bands at 128 k-points) on 16 vCPUs (AMD EPYC), summing to 41 s.", "r²SCAN single point with band energies, 2 runs (10 atoms, 72 k-points): 16 s (bands at 17 k-points) and 19 s (bands at 34 k-points) on 4 vCPUs (AMD EPYC).", "r²SCAN+SOC single point with band energies, 6 runs (10 atoms, 60 k-points): from 36 s (bands at 39 k-points) to 94 s (bands at 133 k-points) on 16 vCPUs, summing to 6.2 min.", "r²SCAN+SOC single point with band energies, 15 runs (10 atoms, 60 k-points): from 66 s to 6.3 min (both of those: bands at 241 k-points) on 16 vCPUs (Intel Xeon), summing to 46 min.", "BoltzTraP2, band interpolation and Boltzmann transport, 3 runs (10 atoms, 10 bands, 4,334 irreducible k-points): 2.0 to 3.9 min each on 16 vCPUs (AMD EPYC), summing to 9.3 min.", "BoltzTraP2, band interpolation and Boltzmann transport (10 atoms, 10 bands, 2,174 irreducible k-points): 99 s on 4 vCPUs (AMD EPYC).", "Together these used 17 vCPU-hours."]}}